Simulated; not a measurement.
{"material": "amorphous SiO₂/largely crystalline HfO₂ with an oxide layer of 75% Ga and 25% Al", "family": "dipole layers between amorphous silica and largely crystalline hafnia", "design": {"dopant": "Al", "codopant": "Ga", "share": 75}, "added_cations_1e14_per_cm2": {"Al": 1.81, "Ga": 5.44}, "method": "Learned potentials made this structure. NEP89 quenched the two films, and PET-MAD relaxed them, and then, with every mass set to 25 u, melted the middle of the stack at 5000 K, held it at 3200 K for 4.5 ps, cooled it to 1400 K in 9 ps and then to 100 K, and relaxed it. r²SCAN at 500 eV (PAW, Γ point, dipole correction) then relaxed it for up to 12 steps, towards 0.12 eV/Å. Atoms tagged 0 stayed where the potentials put them, and those tagged 2 moved as one body. The undoped stacks' and crystalline oxides' values were calculated beforehand in the DFT code, with the same PAW files. A threshold shift is the vacuum step of a blank, which is the same stack with a layer of HfO₂, less this stack's.", "check_against_measurements": "This method missed its check: for six elements, differences between mean shifts were 0.32 V off, where 0.25 was allowed and predicting no change gives 0.44. That supports a large change's direction, and not its size. The other quantities are unchecked. Measured with Al alone, in other stacks: +40 mV for each 10¹⁴/cm² (Suarez-Segovia et al., IEEE Electron Device Letters), and +0.12 V for 0.56 nm of its oxide (Zheng et al., IEEE Transactions on Electron Devices, 2022). No measured shift was compared for Ga.", "limits": "There is no silicon channel, gate metal or fixed charge, and the layer was put at the interface by hand. The potentials have no explicit long-range electrostatics. PET-MAD's energies favour large dipoles more than r²SCAN's do, so it probably exaggerates differences between layers. The slab's free faces can set its gap. The melt's height is fixed by an assumed volume for each oxide, which the added thickness mostly repeats.", "note": "This is one small glass. Its step scatters from glass to glass by 0.6 to 1.2 V, depending on the layer, so only the mean of many is a prediction. A state's shares are as the DFT code divides it among the atoms, and another division would give other shares.", "zero_of_the_shifts": "The blank only adds HfO₂ to HfO₂, which should shift nothing, yet its vacuum step lies 0.26 ± 0.05 V from that of the stack with no layer, for an unknown cause. So the zero of these shifts is unsure by about that much, and those from the blank were mostly more negative than the measured ones.", "threshold_shift_of_all_cells_V": {"mean": 0.098, "standard_error": 0.073, "cells": 128, "mean_from_the_stack_with_no_layer": 0.363}, "r2SCAN": {"vacuum_step_hafnia_less_silica_eV": -1.277, "slab_gap_eV": 3.851, "highest_filled_state_shares": {"Si": 0.0, "O": 0.94, "Hf": 0.01, "Ga": 0.05, "Al": 0.0}, "lowest_empty_state_shares": {"Si": 0.01, "O": 0.46, "Hf": 0.47, "Ga": 0.05, "Al": 0.01}, "threshold_shift_V": 0.426, "largest_force_left_eV_per_angstrom": 0.096, "dopants": {"Al": {"effective_coordination_number": 4.27, "oxygen_bond_angstrom": 1.78, "share_of_its_oxygens_on_Si": 0.33, "share_of_its_oxygens_on_Hf": 0.67}, "Ga": {"effective_coordination_number": 4.09, "oxygen_bond_angstrom": 1.869, "share_of_its_oxygens_on_Si": 0.24, "share_of_its_oxygens_on_Hf": 0.67}}, "Si_O_Si_bridges": 45, "oxygens_on_one_Si": 6, "O_O_bonds": 0}, "structure_from_the_learned_potentials": {"cell_angstrom": [10.5, 10.5, 29.0], "elements": "Si O Si O O O O O O Si O O O O Si Si O Si O Si O O O O Si O Si Si O O Si O O Si Si Si O O O Si O Si O O O Si Si Si Si O O O O O O O O O O O Si Si O O Si O O Si O O O O O O O Hf Hf O O Hf O O O Hf O O Hf O Hf O O Hf O Hf O O Hf Hf O O Hf O O Hf O O O O Hf Hf Hf O O O O O Hf O Hf O O O O O O O O Hf Hf O O O Hf Hf Hf O O O O O O Hf Hf O Ga Al Ga O O O O O Ga O O O O O Al Ga O Ga Ga O", "tags": "00010100001101010001111001111001111101100101001000011001000111011110001111212111112121212121211111221211212122221112212222211211122122121222122211111111111111111111", "positions_angstrom": [[9.522, 5.212, 6.61], [1.116, 10.161, 7.821], [8.882, 2.516, 6.604], [1.465, 9.87, 11.769], [2.77, 6.05, 5.778], [8.288, 5.164, 16.66], [8.828, 3.955, 5.827], [6.67, 3.954, 9.176], [2.35, 8.626, 5.896], [1.227, 9.735, 6.231], [0.756, 7.688, 13.16], [9.322, 5.359, 12.834], [7.623, 1.512, 6.337], [4.675, 8.344, 10.23], [9.323, 7.994, 6.55], [3.32, 4.456, 9.358], [2.025, 3.406, 5.516], [4.542, 7.228, 9.061], [2.175, 1.933, 7.566], [2.619, 0.413, 11.309], [8.207, 1.017, 10.866], [0.75, 1.829, 9.722], [2.36, 1.932, 11.75], [5.944, 7.46, 8.242], [6.15, 8.318, 6.862], [4.015, 10.326, 11.957], [6.081, 7.237, 13.6], [9.952, 7.927, 9.659], [2.819, 0.311, 9.697], [8.635, 5.38, 7.978], [1.447, 2.0, 6.109], [8.689, 7.058, 10.228], [5.959, 2.273, 11.072], [7.75, 7.761, 11.368], [9.232, 4.036, 11.961], [1.293, 2.85, 10.905], [1.71, 0.561, 5.388], [4.191, 3.128, 9.547], [7.196, 9.119, 10.61], [3.375, 7.465, 6.346], [9.518, 6.581, 5.768], [7.232, 1.788, 11.914], [7.717, 8.217, 6.442], [4.188, 5.789, 9.736], [3.365, 7.484, 7.972], [2.111, 4.739, 6.492], [1.478, 8.239, 11.831], [8.258, 4.146, 8.953], [6.875, 0.624, 7.503], [3.033, 4.495, 7.787], [9.944, 7.774, 8.056], [8.696, 8.183, 12.569], [0.16, 3.268, 11.944], [5.924, 9.937, 6.955], [8.842, 2.826, 8.202], [9.718, 9.493, 10.031], [4.935, 7.755, 5.891], [0.576, 4.932, 6.99], [10.242, 9.147, 5.862], [0.826, 7.576, 10.482], [8.266, 10.184, 9.962], [5.721, 2.71, 9.548], [5.98, 1.523, 8.495], [8.086, 3.012, 12.555], [4.339, 8.709, 11.744], [8.92, 4.302, 10.396], [6.611, 6.776, 12.08], [1.67, 0.915, 8.719], [10.326, 1.927, 6.232], [8.086, 10.448, 8.348], [2.002, 4.184, 10.273], [3.035, 7.82, 12.053], [9.28, 10.487, 14.195], [5.306, 3.519, 19.554], [1.474, 4.61, 23.607], [10.365, 1.967, 19.47], [8.48, 6.055, 22.077], [6.748, 10.208, 18.514], [8.638, 6.068, 19.999], [7.249, 3.427, 16.658], [1.386, 6.381, 19.959], [1.459, 0.89, 19.969], [6.723, 2.219, 21.601], [9.279, 5.064, 18.479], [1.468, 2.166, 23.544], [3.966, 10.127, 17.374], [3.223, 3.462, 23.184], [1.824, 8.792, 19.105], [6.724, 3.469, 23.188], [7.957, 3.325, 18.501], [4.978, 9.86, 23.604], [3.207, 7.152, 19.269], [10.221, 7.462, 21.586], [4.071, 3.442, 18.087], [8.464, 1.086, 19.947], [6.246, 10.139, 15.391], [0.01, 7.828, 19.535], [3.224, 0.009, 19.228], [6.728, 10.189, 21.79], [8.48, 9.867, 23.602], [2.712, 0.562, 15.951], [3.228, 4.933, 21.792], [1.1, 1.684, 15.66], [6.451, 8.229, 19.636], [10.224, 10.188, 21.78], [0.194, 3.737, 18.783], [3.222, 2.212, 21.596], [9.828, 7.175, 15.094], [4.978, 0.803, 22.082], [10.227, 8.716, 23.17], [1.475, 0.8, 22.069], [10.216, 2.216, 21.59], [9.949, 6.91, 17.843], [6.86, 7.232, 17.903], [4.043, 1.342, 14.772], [8.476, 2.174, 23.553], [4.978, 6.051, 22.08], [8.15, 1.91, 15.746], [3.229, 8.714, 23.174], [6.738, 7.467, 21.595], [3.231, 7.46, 21.591], [3.229, 10.185, 21.783], [4.972, 4.612, 23.612], [8.667, 8.818, 19.593], [3.551, 9.283, 14.859], [1.477, 7.419, 23.539], [4.885, 0.917, 19.98], [10.105, 0.485, 15.884], [8.339, 7.424, 16.4], [8.487, 7.423, 23.552], [6.726, 4.94, 21.798], [4.201, 7.407, 17.332], [8.475, 0.807, 22.075], [1.476, 6.046, 22.073], [6.541, 1.982, 19.505], [4.97, 2.169, 23.557], [3.347, 5.214, 18.436], [4.982, 7.42, 23.55], [8.477, 4.617, 23.608], [10.226, 4.934, 21.788], [5.199, 6.472, 19.789], [6.732, 8.717, 23.18], [10.223, 3.463, 23.18], [1.478, 9.86, 23.594], [1.013, 7.927, 15.135], [8.545, 10.162, 18.459], [3.762, 7.509, 15.498], [2.929, 1.775, 17.877], [6.575, 0.894, 13.11], [5.463, 8.722, 12.968], [5.477, 4.491, 16.865], [8.723, 9.343, 16.825], [5.686, 0.144, 17.05], [4.528, 8.868, 19.641], [2.166, 6.717, 15.628], [9.893, 0.746, 17.956], [7.205, 7.383, 14.74], [1.088, 9.605, 15.869], [9.616, 6.966, 13.365], [7.639, 0.535, 14.554], [4.815, 6.564, 14.284], [5.339, 6.062, 17.835], [4.873, 10.381, 14.031], [5.84, 1.991, 17.448]]}, "structure_after_r2SCAN": {"cell_angstrom": [10.5, 10.5, 29.0], "elements": "Si O Si O O O O O O Si O O O O Si Si O Si O Si O O O O Si O Si Si O O Si O O Si Si Si O O O Si O Si O O O Si Si Si Si O O O O O O O O O O O Si Si O O Si O O Si O O O O O O O Hf Hf O O Hf O O O Hf O O Hf O Hf O O Hf O Hf O O Hf Hf O O Hf O O Hf O O O O Hf Hf Hf O O O O O Hf O Hf O O O O O O O O Hf Hf O O O Hf Hf Hf O O O O O O Hf Hf O Ga Al Ga O O O O O Ga O O O O O Al Ga O Ga Ga O", "tags": "00010100001101010001111001111001111101100101001000011001000111011110001111212111112121212121211111221211212122221112212222211211122122121222122211111111111111111111", "positions_angstrom": [[9.522, 5.212, 6.61], [1.116, 10.161, 7.821], [8.882, 2.516, 6.604], [1.55, 9.837, 11.789], [2.77, 6.05, 5.778], [8.491, 4.914, 16.628], [8.828, 3.955, 5.827], [6.67, 3.954, 9.176], [2.35, 8.626, 5.896], [1.227, 9.735, 6.231], [0.807, 7.615, 13.104], [9.328, 5.328, 12.819], [7.623, 1.512, 6.337], [4.703, 8.341, 10.224], [9.323, 7.994, 6.55], [3.328, 4.447, 9.359], [2.025, 3.406, 5.516], [4.542, 7.228, 9.061], [2.175, 1.933, 7.566], [2.69, 0.387, 11.308], [8.243, 0.99, 10.852], [0.756, 1.82, 9.726], [2.399, 1.902, 11.743], [5.944, 7.46, 8.242], [6.15, 8.318, 6.862], [4.088, 10.287, 11.954], [6.222, 7.127, 13.557], [10.032, 7.939, 9.65], [2.834, 0.308, 9.688], [8.635, 5.38, 7.978], [1.447, 2.0, 6.109], [8.811, 7.032, 10.24], [5.995, 2.229, 11.08], [7.832, 7.722, 11.345], [9.254, 4.005, 11.953], [1.321, 2.822, 10.914], [1.71, 0.561, 5.388], [4.209, 3.128, 9.56], [7.263, 9.068, 10.58], [3.375, 7.465, 6.346], [9.518, 6.581, 5.768], [7.274, 1.743, 11.915], [7.717, 8.217, 6.442], [4.184, 5.79, 9.734], [3.365, 7.484, 7.972], [2.111, 4.739, 6.492], [1.558, 8.208, 11.815], [8.258, 4.146, 8.953], [6.875, 0.624, 7.503], [3.033, 4.495, 7.787], [9.944, 7.774, 8.056], [8.744, 8.159, 12.567], [0.18, 3.234, 11.947], [5.924, 9.937, 6.955], [8.842, 2.826, 8.202], [9.776, 9.502, 10.016], [4.935, 7.755, 5.891], [0.576, 4.932, 6.99], [10.242, 9.147, 5.862], [0.934, 7.597, 10.426], [8.308, 10.163, 9.946], [5.736, 2.7, 9.563], [5.98, 1.523, 8.495], [8.116, 2.977, 12.548], [4.407, 8.673, 11.755], [8.935, 4.277, 10.391], [6.714, 6.7, 12.021], [1.67, 0.915, 8.719], [10.326, 1.927, 6.232], [8.086, 10.448, 8.348], [2.011, 4.161, 10.272], [3.107, 7.78, 12.067], [9.481, 10.298, 14.15], [5.516, 3.221, 19.55], [1.717, 4.293, 23.597], [10.61, 1.661, 19.464], [8.723, 5.738, 22.067], [6.973, 9.944, 18.502], [8.913, 5.755, 19.975], [7.45, 3.188, 16.639], [1.612, 6.077, 19.946], [1.695, 0.58, 19.961], [6.966, 1.902, 21.591], [9.52, 4.771, 18.434], [1.711, 1.849, 23.534], [4.193, 9.86, 17.385], [3.466, 3.145, 23.173], [2.053, 8.488, 19.105], [6.967, 3.152, 23.177], [8.162, 3.071, 18.479], [5.22, 9.544, 23.593], [3.432, 6.864, 19.285], [10.464, 7.145, 21.576], [4.296, 3.16, 18.07], [8.701, 0.787, 19.936], [6.439, 9.956, 15.35], [0.234, 7.52, 19.518], [3.474, -0.287, 19.239], [6.97, 9.872, 21.78], [8.723, 9.55, 23.591], [2.891, 0.337, 15.994], [3.47, 4.616, 21.781], [1.281, 1.454, 15.704], [6.692, 7.954, 19.638], [10.467, 9.871, 21.77], [0.409, 3.443, 18.809], [3.465, 1.895, 21.586], [9.989, 6.992, 15.069], [5.221, 0.486, 22.071], [10.47, 8.399, 23.159], [1.718, 0.483, 22.059], [10.459, 1.899, 21.58], [10.158, 6.64, 17.81], [7.048, 6.968, 17.891], [4.2, 1.182, 14.838], [8.719, 1.857, 23.543], [5.221, 5.734, 22.07], [8.354, 1.673, 15.73], [3.472, 8.397, 23.164], [6.981, 7.15, 21.585], [3.474, 7.143, 21.581], [3.472, 9.868, 21.773], [5.214, 4.296, 23.601], [8.892, 8.529, 19.582], [3.732, 9.104, 14.864], [1.72, 7.102, 23.529], [5.136, 0.617, 19.98], [10.288, 0.252, 15.866], [8.517, 7.172, 16.384], [8.73, 7.106, 23.542], [6.97, 4.623, 21.788], [4.367, 7.126, 17.314], [8.718, 0.49, 22.065], [1.72, 5.73, 22.063], [6.773, 1.709, 19.491], [5.213, 1.852, 23.547], [3.599, 4.937, 18.445], [5.226, 7.103, 23.54], [8.72, 4.3, 23.598], [10.469, 4.617, 21.777], [5.442, 6.187, 19.785], [6.976, 8.4, 23.169], [10.466, 3.146, 23.169], [1.721, 9.544, 23.584], [1.183, 7.716, 15.082], [8.767, 9.885, 18.453], [3.936, 7.313, 15.488], [3.14, 1.495, 17.897], [6.699, 0.802, 13.116], [5.573, 8.629, 12.936], [5.69, 4.239, 16.854], [8.897, 9.087, 16.811], [5.906, -0.121, 17.04], [4.771, 8.577, 19.651], [2.35, 6.493, 15.49], [10.094, 0.48, 17.94], [7.371, 7.22, 14.691], [1.268, 9.368, 15.875], [9.656, 6.925, 13.351], [7.835, 0.338, 14.494], [4.974, 6.423, 14.231], [5.53, 5.797, 17.832], [5.033, 10.254, 14.06], [6.053, 1.728, 17.437]]}, "run_times": ["melt and quench of 2 cells with the learned potential PET-MAD, 64 runs (164 atoms): 2,758 to 4,999 s each on 4 vCPUs (AMD EPYC, Intel Xeon).", "r²SCAN relaxation, 128 runs (164 atoms): 114 to 558 s each on 16 vCPUs (AMD EPYC, Intel Xeon).", "HSE06 single point, 4 runs (164 atoms): 427 to 525 s each on 16 vCPUs (AMD EPYC)."]}